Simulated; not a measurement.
{"formula": "V2CrPd8", "space_group": "C2/m", "property": "electric field gradients and quadrupole couplings", "method": {"name": "r²SCAN", "program": "our DFT code", "known_error": "In our tests on 74 crystals, none a known magnet or with a U, 83 quadrupole couplings lay typically 10% from the measured ones, but small ones can be far off, and in four salts with nearly degenerate d orbitals Fe's Mössbauer splittings were mostly 1.6 to 3 times too large."}, "notes": ["The gradients are for atoms at rest. Vzz is the tensor's principal value of largest size. A coupling is the size of eQVzz/h, for the isotope's tabulated quadrupole moment Q (Stone, IAEA, INDC(NDS)-0833, 2021). A site's number counts its element's sites in the structure's order.", "The gradients are those of the magnetic state, whose order, uneven filling of the orbitals or slight distortion can give a site a gradient or an asymmetry that the structure's symmetry forbids. Where it makes a site's atoms differ, the largest is given. An NQR line leaves out the hyperfine field of that order, which would split it.", "The remaining notes are on the crystal's structure and ground state.", "r²SCAN puts the magnetic metals Cr, Fe and Co too low in energy beside many of their compounds, so one that has been made can seem unstable, most of all where that element is among its competing phases.", "r²SCAN can give a metal moments that are too large, or that the real one lacks, and can choose the wrong order."], "caution": "Some of these results are doubtful; see the notes after them.", "values": {"sites": {"V": {"Vzz_1e21_V_per_m2": 1.05, "asymmetry": 0.41, "Vzz_axis": "at 45° to its shortest bond (to Pd)", "isotope": "51V", "quadrupole_coupling_size_MHz": 1.32, "highest_NQR_line_MHz": 0.277}, "Cr": {"Vzz_1e21_V_per_m2": 0.85, "asymmetry": 0.99, "isotope": "53Cr", "quadrupole_coupling_size_MHz": 3.07, "highest_NQR_line_MHz": 1.77}, "Pd1": {"Vzz_1e21_V_per_m2": 4.37, "asymmetry": 0.42, "isotope": "105Pd", "quadrupole_coupling_size_MHz": 69.8, "highest_NQR_line_MHz": 20.3}, "Pd2": {"Vzz_1e21_V_per_m2": 3.73, "asymmetry": 0.01, "isotope": "105Pd", "quadrupole_coupling_size_MHz": 59.6, "highest_NQR_line_MHz": 17.9}, "Pd3": {"Vzz_1e21_V_per_m2": -6.23, "asymmetry": 0.94, "isotope": "105Pd", "quadrupole_coupling_size_MHz": 99.4, "highest_NQR_line_MHz": 26.6}, "Pd4": {"Vzz_1e21_V_per_m2": 3.58, "asymmetry": 0.32, "isotope": "105Pd", "quadrupole_coupling_size_MHz": 57.1, "highest_NQR_line_MHz": 16.8}}}, "structure": {"cell": {"a": 13.849, "b": 3.936, "c": 6.169, "beta": 106.55}, "sites": [["V", "4i", 0.2754, 0, 0.3532], ["Cr", "2a", 0, 0, 0], ["Pd", "4i", 0.0985, 0, 0.4575], ["Pd", "4i", 0.1808, 0, 0.9169], ["Pd", "4i", 0.3562, 0, 0.8007], ["Pd", "4i", 0.4543, 0, 0.2705]], "relaxed_in": "r²SCAN", "starting_structure": "a calculated one from the Alexandria database"}, "ground_state": {"method": "r²SCAN", "program": "our DFT code", "energy_above_hull_meV_per_atom": 19, "magnetic_order": "ferrimagnetic", "kind_of_order_is_decided_in_this_method": false}, "notes_on_the_results": {"notes": ["By Löwdin's projections, V's d orbitals hold 3.70 electrons, and dxy + dx²−y² − (dxz + dyz)/2 − dz² is +0.04, with z along the axis of Vzz. These counts move charge from anions to cations, so they compare only between sites with like neighbours, and to about 0.03 electron. A positive imbalance makes Vzz more positive, but uneven p orbitals, which aren't counted, often outweigh it.", "The gradient at Pd1, Pd2, Pd3 and Pd4 is what is left of large parts that cancel. In our repeats of gradients over 0.3 × 10²¹ V/m² that passed our other checks, our DFT code's and VASP's sizes differed by over a quarter at 3 of 36 sites of Pd and 12 of 55 of Pt.", "At Cr, Pd1, Pd2, Pd3 and Pd4, a coarser mesh of k-points may change the gradient by up to a quarter, or by 0.04 × 10²¹ V/m² where it is small.", "Where the asymmetry is near 1, Vzz's sign and axis say little."]}, "run_times": {"this_property": ["Our DFT code, r²SCAN single point with electric field gradients, 2 runs (11 atoms, spin-polarised): 1.7 min (600 k-points) and 2.8 min (1,280 k-points) on 16 vCPUs (Intel Xeon).", "Our DFT code, r²SCAN single point (11 atoms, 640 k-points, spin-polarised): 86 s on 16 vCPUs (AMD EPYC).", "Together these used 96 vCPU-minutes."]}}